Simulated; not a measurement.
{"material": "Mo3Pt2N", "space_group": "P4_132 (213)", "method": "Plane-wave PAW DFT in our DFT code, on a perfect, fully ordered crystal, which may really be disordered, or stable only at another pressure or temperature. The main method, r²SCAN, relaxed it at 0 K within its space group, and searched its primitive cell for a lower electronic or magnetic state. Its Fermi surface is in r²SCAN, PBEsol, LAK (the meta-GGA of Lebeda, Aschebrock and Kümmel), HSE06 and r²SCAN with spin–orbit coupling, all from that structure and any moments, with no further search. Spin–orbit coupling is left out unless it's named. The interpolated bands were cut into sheets at a row of energies, for a thermal mean at 295 K, and Chambers's formula was summed over the electrons' semiclassical orbits on them, without magnetic breakdown. Except in any section on phonons, the scattering isn't calculated. Every state is assumed to have either the same mean free path λ or the same relaxation time, whose size then cancels from the weak-field Hall coefficient. In r²SCAN with spin–orbit coupling the sheets are the program's coarser ones, since the run with the usual ones failed. The Hall tensors for assumed scattering in r²SCAN, PBEsol, LAK, HSE06 and r²SCAN with spin–orbit coupling, at 295 K, and any bands' parts of them, come instead from further runs, in which our own code summed the weak-field limit of Chambers's formula over the sheets' triangles, with no orbits. Those sheets were cut at the usual accuracy. In r²SCAN, LAK and r²SCAN with spin–orbit coupling that sum took a denser row of energies, since its terms change sharply with energy.", "definitions": "The Hall tensor R is that of E = (R B) × J, and is negative for electrons. Its mean is a third of its trace. The Hall density is 1/|eR|, from that mean, and counts the carriers only for a single round pocket. ρλ is the resistivity times an equal path, and its mean is that of the mean conductivity. The Hall mobility is the size of the mean R over the mean resistivity, so in an anisotropic metal it mixes directions. It's left out where the anisotropy is extreme, or puts it above the mobility for every choice of axes. The ballistic conductance is per area of the named plane. x lies along a, y in the plane of a and b, and z at right angles to both.", "tests": "Our tests, as shares of a Hall tensor's largest component (or of 0.5e-10 m³/C, if that is more), for assumed scattering: in the main method, finer meshes and sheets moved about 4,000 metals' tensors at 0 K by a median 0.3%, about one in 100 by over 10%, and the worst by 56%. Our own sum over the triangles stands in for the orbits where the usual sheets failed, where ρλ differs over tenfold between directions, or where the tensors at 0 and 295 K lie very far apart. In PBEsol, VASP with BoltzTraP2 repeated 131 cells of up to 8 atoms within a median 2.5% for equal paths and 5% for equal times, though a tenth were over about 20% off, and the worst 73%. The finer settings moved the mean transverse magnetoresistance at 100 T nm by a median 0.3% of itself and up to 20%, where it's over 0.001%. HSE06's k-mesh is twice as coarse as the others', and neither it nor the phonons' meshes were tested.", "lab_check": "Our Hall coefficients missed their lab check, which was fixed beforehand for equal paths. In 15 nonmagnetic compounds at room temperature, two of them silicides and none an aluminide, the main method's differed from the measured ones by a median 59%, with one sign wrong, and 5 of 14 elements' signs were wrong too. For equal times the compounds' differed by 57%, with no sign wrong. With the phonons' own scattering they differed by 39%, with no sign wrong, in the 14 that gave a value. Most of the measurements are of films or were read off figures, and three doubtful ones were left out. Other studies of three of our worst misses, which we looked for only afterwards, differ from those used by up to tenfold and lie nearer to ours, so these figures may overstate our errors up to twofold.", "series": ["Crystals in P4_132 with 12 Mo, 4 N and 8 X in the primitive cell: Hall coefficients"], "doubts": ["Some of these results are doubtful; see the notes after them."], "with_the_phonons'_scattering": "Its phonons weren't calculated, so its stability is unchecked too.", "Hall_coefficient_at_295_K_for_assumed_scattering_1e-10_m3_C": {"r²SCAN": {"equal_mean_free_paths": -1.83, "equal_relaxation_times": -10.1}, "PBEsol": {"equal_mean_free_paths": -12.3, "equal_relaxation_times": -19.3}, "LAK": {"equal_mean_free_paths": 3.66, "equal_relaxation_times": -0.384}, "HSE06": {"equal_mean_free_paths": 17.4, "equal_relaxation_times": 22.0}, "r²SCAN with spin–orbit coupling": {"equal_mean_free_paths": -5.39, "equal_relaxation_times": -9.1}}, "its_mean_for_equal_paths": {"sign": "The methods disagree on its sign.", "range_across_methods_1e-10_m3_C": 29.7, "as_percent_of_their_mean_size": 370.0, "equal_times_give_the_opposite_sign_in": ["LAK"]}, "from_that_mean": {"r²SCAN": {"sign": "as of electrons", "Hall_density_1e22_per_cm3": 3.4, "Hall_density_per_atom": 0.456, "Hall_mobility_for_each_nm_of_path_cm2_V_s": 0.262}, "PBEsol": {"sign": "as of electrons", "Hall_density_1e22_per_cm3": 0.507, "Hall_density_per_atom": 0.068, "Hall_mobility_for_each_nm_of_path_cm2_V_s": 1.94}, "HSE06": {"sign": "as of holes", "Hall_density_1e22_per_cm3": 0.359, "Hall_density_per_atom": 0.0481, "Hall_mobility_for_each_nm_of_path_cm2_V_s": 2.38}, "r²SCAN with spin–orbit coupling": {"sign": "as of electrons", "Hall_density_1e22_per_cm3": 1.16, "Hall_density_per_atom": 0.155, "Hall_mobility_for_each_nm_of_path_cm2_V_s": 0.762}}, "by_band_in_r²SCAN_for_equal_paths": {"about": "The bands near the Fermi level, upwards in energy, but for those with next to no part. Two that a screw axis sticks together on a face of the zone count as one.", "bands": [{"percent_of_the_conductivity": 51.2, "part_of_the_mean_Hall_coefficient_1e-10_m3_C": 38.7}, {"percent_of_the_conductivity": 48.8, "part_of_the_mean_Hall_coefficient_1e-10_m3_C": -40.6}]}, "magnetoresistance": {"about": "The rise of the resistivity in a field, in % and to no finer than 0.001, for equal paths. It depends only on the field times the path. A mean is over fields and currents along x, y and z. These values have no lab check.", "transverse_mean": {"r²SCAN": {"100 T nm": 3.8, "1000 T nm": 110.0}, "PBEsol": {"100 T nm": 3.9, "1000 T nm": 110.0}, "LAK": {"100 T nm": 3.7, "1000 T nm": 120.0}, "HSE06": {"100 T nm": 3.2, "1000 T nm": 120.0}, "r²SCAN with spin–orbit coupling": {"100 T nm": 4.3, "1000 T nm": 100.0}}, "longitudinal_mean": {"r²SCAN": {"100 T nm": 1.1, "1000 T nm": 16.0}, "PBEsol": {"100 T nm": 1.3, "1000 T nm": 18.0}, "LAK": {"100 T nm": 1.2, "1000 T nm": 18.0}, "HSE06": {"100 T nm": 1.0, "1000 T nm": 14.0}, "r²SCAN with spin–orbit coupling": {"100 T nm": 1.6, "1000 T nm": 17.0}}}, "Fermi_surface": {"r²SCAN": {"rho_lambda_1e-16_ohm_m2": 70.0, "mean_speed_1e5_m_s": 2.25, "ballistic_conductance_1e15_S_m2": {"(001)": 0.11, "(110)": 0.105, "(111)": 0.107}}, "PBEsol": {"rho_lambda_1e-16_ohm_m2": 63.3, "mean_speed_1e5_m_s": 2.08, "ballistic_conductance_1e15_S_m2": {"(001)": 0.12, "(110)": 0.116, "(111)": 0.119}}, "LAK": {"rho_lambda_1e-16_ohm_m2": 73.0, "mean_speed_1e5_m_s": 2.32, "ballistic_conductance_1e15_S_m2": {"(001)": 0.105, "(110)": 0.101, "(111)": 0.103}}, "HSE06": {"rho_lambda_1e-16_ohm_m2": 73.1, "mean_speed_1e5_m_s": 2.93, "ballistic_conductance_1e15_S_m2": {"(001)": 0.105, "(110)": 0.101, "(111)": 0.103}}, "r²SCAN with spin–orbit coupling": {"rho_lambda_1e-16_ohm_m2": 70.8, "mean_speed_1e5_m_s": 1.95, "ballistic_conductance_1e15_S_m2": {"(001)": 0.107, "(110)": 0.104, "(111)": 0.106}}}, "at_0_K": {"Hall_coefficient_1e-10_m3_C": {"r²SCAN": {"equal_mean_free_paths": 70.5, "equal_relaxation_times": 10.5}, "PBEsol": {"equal_mean_free_paths": 19.9, "equal_relaxation_times": -10.5}, "LAK": {"equal_mean_free_paths": 61.1, "equal_relaxation_times": 21.2}, "HSE06": {"equal_mean_free_paths": 49.4, "equal_relaxation_times": 35.0}, "r²SCAN with spin–orbit coupling": {"equal_mean_free_paths": -1.53, "equal_relaxation_times": -7.75}}, "largest_change_of_a_component_with_finer_meshes_and_sheets_in_r²SCAN": {"equal_mean_free_paths": {"1e-10_m3_C": 0.21, "percent_of_the_largest_component": 0.3}, "equal_relaxation_times": {"1e-10_m3_C": 0.027, "percent_of_the_largest_component": 0.3}}}, "copper_calculated_likewise": {"Hall_coefficient_at_295_K_1e-10_m3_C": {"with_the_phonons'_scattering": {"r²SCAN": -0.399, "PBEsol": -0.389, "RPBE": -0.477}, "equal_mean_free_paths": {"r²SCAN": -0.357, "PBEsol": -0.358, "LAK": -0.35, "HSE06": -0.375}, "equal_relaxation_times": {"r²SCAN": -0.452, "PBEsol": -0.453, "LAK": -0.444, "HSE06": -0.472}}, "transverse_magnetoresistance_at_100_T_nm_percent": {"r²SCAN": 0.027, "PBEsol": 0.027, "LAK": 0.027, "HSE06": 0.028}}, "structure_in_r²SCAN": {"conventional_cell": {"lengths_A": [6.8525, 6.8525, 6.8525], "angles_deg": [90.0, 90.0, 90.0]}, "primitive_vectors_A": [[6.8525, 0.0, 0.0], [0.0, 6.8525, 0.0], [0.0, 0.0, 6.8525]], "fractional_sites": [["Mo", 0.125, 0.2001, 0.4501], ["Mo", 0.375, 0.7999, 0.9501], ["Mo", 0.875, 0.7001, 0.0499], ["Mo", 0.625, 0.2999, 0.5499], ["Mo", 0.4501, 0.125, 0.2001], ["Mo", 0.9501, 0.375, 0.7999], ["Mo", 0.0499, 0.875, 0.7001], ["Mo", 0.5499, 0.625, 0.2999], ["Mo", 0.2001, 0.4501, 0.125], ["Mo", 0.7999, 0.9501, 0.375], ["Mo", 0.7001, 0.0499, 0.875], ["Mo", 0.2999, 0.5499, 0.625], ["Pt", 0.0567, 0.0567, 0.0567], ["Pt", 0.4433, 0.9433, 0.5567], ["Pt", 0.9433, 0.5567, 0.4433], ["Pt", 0.5567, 0.4433, 0.9433], ["Pt", 0.8067, 0.3067, 0.1933], ["Pt", 0.6933, 0.6933, 0.6933], ["Pt", 0.3067, 0.1933, 0.8067], ["Pt", 0.1933, 0.8067, 0.3067], ["N", 0.375, 0.375, 0.375], ["N", 0.125, 0.625, 0.875], ["N", 0.625, 0.875, 0.125], ["N", 0.875, 0.125, 0.625]]}, "notes_on_the_results": {"doubts": ["In HSE06 the program warned of a possible lower state, with a gap or unpaired spins, though true metals can get that warning too. None was searched for.", "In r²SCAN its bands' parts of the mean Hall coefficient for equal paths nearly cancel, so unequal scattering could change even its sign.", "In PBEsol the Hall tensor's terms change sharply with energy, which our row of energies may not resolve, so at 295 K it may be 10% off or more."]}, "run_times": ["r²SCAN relaxation of the crystal, with a search for lower electronic states, in our DFT code (24 atoms): 212 s on 32 vCPUs (AMD EPYC).", "r²SCAN Fermi sheets at 295 K, with their orbits in a magnetic field, in our DFT code (24 atoms): 171 s on 16 vCPUs (Intel Xeon).", "r²SCAN Fermi sheets at 0 K, with their orbits in a magnetic field, in our DFT code, 2 runs (24 atoms): 72 to 184 s each on 16 vCPUs (AMD EPYC 9755, Intel Xeon).", "PBEsol Fermi sheets at 295 K, with their orbits in a magnetic field, in our DFT code (24 atoms): 163 s on 16 vCPUs (Intel Xeon).", "PBEsol Fermi sheets at 0 K, with their orbits in a magnetic field, in our DFT code (24 atoms): 47 s on 16 vCPUs (Intel Xeon).", "LAK Fermi sheets at 295 K, with their orbits in a magnetic field, in our DFT code (24 atoms): 158 s on 16 vCPUs (Intel Xeon).", "LAK Fermi sheets at 0 K, with their orbits in a magnetic field, in our DFT code (24 atoms): 39 s on 16 vCPUs (AMD EPYC).", "HSE06 Fermi sheets at 295 K, with their orbits in a magnetic field, in our DFT code (24 atoms): 309 s on 16 vCPUs (AMD EPYC).", "HSE06 Fermi sheets at 0 K, with their orbits in a magnetic field, in our DFT code (24 atoms): 419 s on 16 vCPUs (Intel Xeon).", "r²SCAN with spin–orbit coupling Fermi sheets at 295 K, with their orbits in a magnetic field, in our DFT code, in which at least one calculation stopped for want of memory: 1,043 s on 16 vCPUs (Intel Xeon).", "r²SCAN with spin–orbit coupling Fermi sheets at 295 K, with their orbits in a magnetic field, in our DFT code (24 atoms): 478 s on 16 vCPUs (AMD EPYC 9755).", "r²SCAN with spin–orbit coupling Fermi sheets at 0 K, with their orbits in a magnetic field, in our DFT code (24 atoms): 517 s on 16 vCPUs (AMD EPYC 9755).", "r²SCAN Fermi sheets at 295 K, for the sum over their triangles, in our DFT code, 2 runs (24 atoms): 130 to 746 s each on 16 vCPUs (AMD EPYC, Intel Xeon).", "PBEsol Fermi sheets at 295 K, for the sum over their triangles, in our DFT code (24 atoms): 230 s on 16 vCPUs (Intel Xeon).", "LAK Fermi sheets at 295 K, for the sum over their triangles, in our DFT code, 2 runs (24 atoms): 146 to 415 s each on 16 vCPUs (AMD EPYC).", "HSE06 Fermi sheets at 295 K, for the sum over their triangles, in our DFT code (24 atoms): 792 s on 16 vCPUs (AMD EPYC).", "r²SCAN with spin–orbit coupling Fermi sheets at 295 K, for the sum over their triangles, in our DFT code, 2 runs (24 atoms): 3,801 to 4,632 s each on 16 vCPUs (Intel Xeon)."]}